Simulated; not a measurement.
{"formula": "Ti6Ni5Cu", "space_group": "P-1", "property": "altermagnetism and spin splitting", "method": {"name": "r²SCAN", "program": "dft", "known_error": "Its classing of a given order agreed with a second analysis for all 137 antiferromagnets in our tests, so it is as sure as the calculated order and structure."}, "notes": ["The remaining notes are on the crystal's structure and ground state.", "r²SCAN can give a metal moments that are too large, or that the real one lacks, and can choose the wrong order."], "caution": "The crystal's structure or ground state is in some doubt; see the notes after the results.", "values": {"is_altermagnet": false, "largest_spin_moment_within_a_sphere_μB": 0.67}, "structure": {"cell": {"a": 4.258, "b": 6.271, "c": 7.145, "alpha": 115.98, "beta": 106.54, "gamma": 90.44}, "sites": [["Ti", "2i", 0.1351, 0.4072, 0.3299], ["Ti", "2i", 0.178, 0.9299, 0.3646], ["Ti", "2i", 0.4722, 0.2249, 0.9581], ["Ni", "1a", 0, 0, 0], ["Ni", "2i", 0.393, 0.7998, 0.6815], ["Ni", "2i", 0.395, 0.3864, 0.6865], ["Cu", "1c", 0, 0.5, 0]], "relaxed_in": "r²SCAN", "starting_structure": "a calculated one from the Alexandria database"}, "ground_state": {"method": "r²SCAN", "program": "dft", "energy_above_hull_meV_per_atom": 35, "magnetic_order": "antiferromagnetic", "kind_of_order_is_decided_in_this_method": false}, "notes_on_the_results": {"notes": ["In the calculated order, spins are parallel out to 4.26 Å, and opposed in all of the Ti2–Ti2 pairs at 5.41 Å and in none at 5.45 Å. An element's sites are numbered as they come in the structure. The real crystal's pattern can be another.", "It isn't an altermagnet, since a translation takes one spin's atoms to the other's, which makes the two spins' bands the same at every k-point. None of the orders that were searched is one.", "The remaining notes are on the crystal's structure and ground state.", "The magnetic order is undecided, since the lowest states are too close to rank with confidence."]}}